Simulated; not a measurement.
{"formula": "PdPt3", "space_group": "Cmmm", "property": "plasma frequency and Fermi velocity", "method": {"name": "r²SCAN", "program": "The DFT code and BoltzTraP2 26.3.1", "known_error": "In our tests on 28 metals, its plasma frequencies missed the measured ones by 13% in the median and were mostly too high, most of all in the magnets Fe and FeSn, at 1.7 and 2.6 times the measured."}, "notes": ["BoltzTraP2 interpolated the bands from 3630 irreducible k-points. The sums over the Fermi surface are at 300 K, without spin–orbit coupling. The plasma frequency is Drude's, unscreened. All electrons are taken to have one mean free path λ, which isn't calculated. Correlations that make electrons heavier are left out.", "These are the figures of the magnetic order that is given, and can change much with that order."], "caution": "The crystal's structure or ground state is in some doubt; see the notes after the results.", "structure": {"cell": {"a": 5.571, "b": 7.857, "c": 2.773}, "sites": [["Pd", "2a", 0, 0, 0], ["Pt", "2b", 0.5, 0, 0], ["Pt", "4f", 0.25, 0.25, 0.5]], "relaxed_in": "r²SCAN", "starting_structure": "a calculated one from the Alexandria database"}, "values": {"plasma_frequency_eV": 7.42, "rms_fermi_velocity_1e5_m_per_s": 4.32, "resistivity_times_mean_free_path_1e-16_ohm_m2": 4.52, "lowest_plasma_frequency_eV": 7.18, "highest_plasma_frequency_eV": 7.74, "resistivity_times_mean_free_path_along_best_axis_1e-16_ohm_m2": 4.17, "resistivity_times_mean_free_path_along_worst_axis_1e-16_ohm_m2": 4.8, "spin_polarisation_of_current_percent": -6}, "ground_state": {"method": "r²SCAN", "program": "dft", "energy_above_hull_meV_per_atom": 0, "magnetic_order": "ferromagnetic", "kind_of_order_is_decided_in_this_method": false}, "notes_on_the_results": {"notes": ["The plasma frequency is 7.74 eV along c, 7.33 along b and 7.18 along a, with a root mean square of 7.42.", "The resistivity times λ is 4.17 × 10⁻¹⁶ Ω m² along c, 4.63 along b and 4.80 along a, with a harmonic mean of 4.52.", "The mean plasma frequency is 5.09 eV for the majority spin and 5.40 eV for the minority spin, which add in squares. In these sums the two spins have 0.71 and 1.00 states per eV and atom, with root-mean-square velocities of 4.59 and 4.11 × 10⁵ m/s. With one relaxation time, the current's spin polarisation is 6%, in favour of the minority spin.", "The remaining notes are on the crystal's structure and ground state.", "The magnetic order is undecided, since the lowest states are too close to rank with confidence. DFT often gives a metal weak moments that the real one lacks, so this one's may not be real.", "The moments vanish in a run with spin–orbit coupling, so the magnetic order that is given may exist only without it."]}, "run_times": {"this_property": ["r²SCAN single point with band energies, 12 runs (4 atoms, 3,264 k-points, spin-polarised): from 18 s to 28 s (both of those: bands at 726 k-points) on 16 vCPUs, summing to 4.3 min.", "BoltzTraP2, band interpolation and Boltzmann transport, 3 runs (4 atoms, 26 bands): from 25 s (198 irreducible k-points) to 44 s (1,343 irreducible k-points) on 4 vCPUs (AMD EPYC), summing to 1.8 min.", "BoltzTraP2, band interpolation and Boltzmann transport (4 atoms, 26 bands, 3,630 irreducible k-points): 2.1 min on 32 vCPUs (AMD EPYC).", "Together these used 2.4 vCPU-hours."]}}